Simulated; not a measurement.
{"case": "S in place of Si at the interface of Ti₅Si₃(0001) on Si(111)", "method": "The results below are calculated by density functional theory, and not measured. Each follows the name of its functional. The learned potential PET-MAD relaxed 265 starting structures. From its lowest, undistorted sites, forms found in other regions and displacements of the best, r²SCAN in our DFT code (PAW, 500 eV, Gaussian smearing of 0.1 eV) relaxed 23 to 0.02 eV/Å on a shifted 3×3 k-mesh, and gave the listed sites' values on 6×6. The slab has a dipole correction. Its two ends are held, at the distance that PET-MAD's relaxation or else the clean cell gave, unless r²SCAN's stress across it was over 0.3 GPa and so reset that. HSE06, also in our DFT code, ran on the whole cell at r²SCAN's structures. Its value is its difference from r²SCAN on 4×4, added to r²SCAN's. Taking that on 3×3 instead moves the energies and shifts that are given by up to 0.02 eV. For 5 of HSE06's sites our DFT code warned that a state with a gap or unpaired electrons might lie lower, which wasn't pursued. Band edges are the bulk crystal's in the same functional, placed in the cell by the potential at its atoms. For the lower density, only each region's lowest site, and any undistorted rival of a distorted one, were relaxed again by r²SCAN in a wider cell, with spin where they had it and values on 3×3. The meshes leave a change of under about 0.03 eV between the densities unresolved. A site has spin only where a moment is given. Nothing has spin–orbit coupling.", "check_against_measurements": "This method failed its check against measurements: r²SCAN missed 14 segregation and partition energies at silicides and germanides by 0.46 eV (root mean square), against 0.28 eV for guessing zero, though nearly all of those rest on one study each and about half weren't at equilibrium. Its shifts at the lowest site missed 22 measured changes in the effective barrier, mostly at unknown densities of dopant, by 0.26 eV, against 0.29 eV for guessing no change, and had the right sign for only 11 of the 15 that were 0.1 eV or more. No measurement tested the segregation energy from the semiconductor's interior, which site is lowest, the barriers themselves, or any value in HSE06 or at the lower density.", "numerical_checks": "In 24 cases at contacts, r²SCAN single points in VASP came within 0.08 eV of our DFT code's for one segregation energy each and any shift, and a finer k-mesh moved those by up to 0.04 eV. A longer search found no lower site for that energy but for a form of Se in Si that only a dense sheet can take. A slab thinner by a fifth moved four dopants' energies at one contact by up to 0.07 eV from the semiconductor's interior and 0.13 eV from the metal's.", "limits": "This is one ordered interface at 0 K, with one dopant atom in each cell. It has no steps, dislocations, vacancies, clusters or second phases, which can dominate a real sample, and nothing tests whether so much of the dopant would dissolve.", "interface": "Calculated figures here are r²SCAN's, unless another method is named. Ti₅Si₃ (Mn₅Si₃ type, space group P6_3/mcm, with a = 7.45 and c = 5.11 Å before straining) is laid with its (0001) face on Si(111), and its [1 −1 0 0] direction along the semiconductor's [1 1 −2]. The semiconductor has r²SCAN's own lattice, and the contact is strained to fit it, by +3.4% both along that direction and across it. That leaves it under a mean tension of 7.8 GPa, which a relaxed film lacks. That stress lowers a dopant's energy inside the contact by about 0.24 eV for each 5 Å³ that it adds, and does the opposite for one that shrinks the crystal. This orientation was picked because it fits a small cell, and needn't be the one in which a real film grows. The Si ends in a plane of 3 Si (a whole one has 4). The next plane has 3 Ti and 3 Si, and the one over it 2 Ti and 1 Si. At the interface, 1 Si lies off the contact's own sites, and is counted with it. The bonds from the semiconductor to the contact, up to 1.2 times the sum of the covalent radii, are 12 Si–Ti of 2.56 to 3.01 Å and 3 Si–Si of 2.37 to 2.53 Å. The slab has 29 Å of the semiconductor under 16 Å of the contact. The contact's far face is held on the strained crystal's sites, and is bare. The clean slab is calculated without spin, though r²SCAN would give the contact moments of up to 0.5 μB an atom. Hydrogen closes every bond of the semiconductor's far face. The learned potential PET-MAD searched over where each crystal ends and how the two lie, with single atoms of Ti and Si added or removed, and r²SCAN relaxed 10 of its lowest structures. The lowest of those was taken. Short anneals with that potential then found no lower arrangement of the same atoms. The search may have missed a lower structure, and kept only abrupt ones, so any mixing or further reaction of the two crystals is left out. The structure wasn't compared with a measured one.", "definitions": "The segregation energy is that of the cell with S on the lowest site found at the interface, less that with it on the lowest found in one side's interior, both in place of Si. It is negative where the dopant prefers the interface, which reaches from about 4.2 Å under the boundary to 4.1 Å over it. The boundary is the height at which Si, below, meets Ti₅Si₃. The energies in sites count from that lowest site at the interface. Every cell is neutral and has one dopant, so in an interior too the dopants form a sheet. Its carriers can pass to the other side, 1 to 2 nm away, so that reference isn't a bulk crystal's at a set Fermi level. The shift is the doped cell's barrier for electrons less the clean cell's, from the electrostatic potential at the deep atoms of each side, so that it includes any band bending in the first 1 to 2 nm. The barrier for holes changes by as much the other way. A barrier lies between the Fermi level and a band edge of bulk Si, and is negative where the Fermi level is in that band. S was also tried in place of Ti or as an interstitial, with DFT only where the potential put that near the lowest. Sites that replace different atoms are compared at the chemical potentials that the crystals Si and Ti₅Si₃ set.", "warnings": ["In r²SCAN the fit leaves Ti₅Si₃ under a mean tension of 7.8 GPa, which can move a misfitting dopant's energy there by tenths of an eV from a relaxed film's.", "Some of these results are doubtful; see the notes after them."], "dopant_density_in_1e14_per_cm2": 1.95, "segregation_energy_eV": {"from the interior of Si": {"r2SCAN": null, "HSE06": null}, "from the interior of Ti₅Si₃": {"r2SCAN": -1.51, "HSE06": -1.57}}, "electron_barrier_shift_eV": {"r2SCAN": -0.04, "HSE06": -0.06}, "lowest_site_at_the_interface": {"relaxed_in": "r2SCAN", "place": "the second atomic layer of Ti₅Si₃", "sort": "in place of Si", "height_over_the_boundary_A": 2.1, "neighbours": "6 Ti at 2.35 to 2.50 Å", "replaces_atom": 104}, "partition_energy_eV": {"inside Ti₅Si₃ less inside Si": {"r2SCAN": null, "HSE06": null}}, "barriers_eV": {"r2SCAN": {"clean": {"for electrons": 0.5, "for holes": 0.28}, "doped": {"for electrons": 0.46, "for holes": 0.32}}, "HSE06": {"clean": {"for electrons": 0.67, "for holes": 0.49}, "doped": {"for electrons": 0.61, "for holes": 0.55}}}, "at_a_lower_density_in_r2SCAN": {"dopant_density_in_1e14_per_cm2": 0.49, "segregation_energy_eV": {"from the interior of Si": -3.61, "from the interior of Ti₅Si₃": -1.47}, "electron_barrier_shift_eV": -0.01, "neighbours_at_the_interface": "6 Ti at 2.36 to 2.51 Å"}, "over_all_sorts_of_site_in_r2SCAN": {"lowest_sort": {"at the interface": "as an interstitial", "inside Ti₅Si₃": "as an interstitial"}, "segregation_energy_eV": {"from the interior of Ti₅Si₃": 0.71}, "electron_barrier_shift_eV": 0.03}, "sites": [{"relaxed_in": "r2SCAN", "place": "the interior of Si", "sort": "in place of Si", "height_over_the_boundary_A": -16.2, "neighbours": "2 Si at 2.18 to 2.21 Å", "replaces_atom": 35, "an_atom_beside_it_bonds_to_one_beside_its_copy_in_the_next_cell": true, "largest_move_of_another_atom_A": 0.8, "counts_as_the_interface": false, "energy_eV": {"r2SCAN": 3.08, "HSE06": 2.97}, "raises_the_upper_ends_levels_against_the_lowers_by_eV": {"r2SCAN": -0.17}}, {"relaxed_in": "r2SCAN", "place": "the sixth atomic layer of Si", "sort": "in place of Si", "height_over_the_boundary_A": -7.9, "neighbours": "2 Si at 2.18 to 2.20 Å", "replaces_atom": 58, "an_atom_beside_it_bonds_to_one_beside_its_copy_in_the_next_cell": true, "largest_move_of_another_atom_A": 0.8, "counts_as_the_interface": false, "energy_eV": {"r2SCAN": 2.93}, "raises_the_upper_ends_levels_against_the_lowers_by_eV": {"r2SCAN": 0.19}}, {"relaxed_in": "r2SCAN", "place": "the third atomic layer of Si", "sort": "in place of Si", "height_over_the_boundary_A": -4.0, "neighbours": "3 Si at 2.34 to 2.39 Å", "replaces_atom": 74, "counts_as_the_interface": true, "energy_eV": {"r2SCAN": 2.24, "HSE06": 2.22}, "electron_barrier_shift_eV": {"r2SCAN": -0.42, "HSE06": -0.54}}, {"relaxed_in": "r2SCAN", "place": "the first atomic layer of Si", "sort": "in place of Si", "height_over_the_boundary_A": -0.9, "neighbours": "2 Si at 2.33 to 2.53 Å and 2 Ti at 2.43 to 2.56 Å", "replaces_atom": 79, "an_atom_beside_it_bonds_to_one_beside_its_copy_in_the_next_cell": true, "largest_move_of_another_atom_A": 0.7, "counts_as_the_interface": true, "energy_eV": {"r2SCAN": 0.96}, "electron_barrier_shift_eV": {"r2SCAN": null}}, {"relaxed_in": "r2SCAN", "place": "the first atomic layer of Ti₅Si₃", "sort": "in place of Si", "height_over_the_boundary_A": 1.3, "neighbours": "6 Ti at 2.40 to 2.71 Å", "replaces_atom": 91, "counts_as_the_interface": true, "energy_eV": {"r2SCAN": 0.81}, "electron_barrier_shift_eV": {"r2SCAN": 0.0}}, {"relaxed_in": "r2SCAN", "place": "the second atomic layer of Ti₅Si₃", "sort": "in place of Si", "height_over_the_boundary_A": 2.1, "neighbours": "6 Ti at 2.35 to 2.50 Å", "replaces_atom": 104, "counts_as_the_interface": true, "energy_eV": {"r2SCAN": 0.0, "HSE06": 0.0}, "electron_barrier_shift_eV": {"r2SCAN": -0.04, "HSE06": -0.06}}, {"relaxed_in": "r2SCAN", "place": "the interface", "sort": "as an interstitial", "height_over_the_boundary_A": 4.9, "neighbours": "6 Ti at 2.34 to 2.40 Å", "counts_as_the_interface": true, "energy_eV": {"r2SCAN": -0.73, "HSE06": -0.83}, "electron_barrier_shift_eV": {"r2SCAN": 0.03, "HSE06": 0.03}}, {"relaxed_in": "r2SCAN", "place": "the interior of Ti₅Si₃", "sort": "as an interstitial", "height_over_the_boundary_A": 7.2, "neighbours": "6 Ti at 2.39 to 2.40 Å", "counts_as_the_interface": false, "energy_eV": {"r2SCAN": -1.44}}, {"relaxed_in": "r2SCAN", "place": "the interior of Ti₅Si₃", "sort": "in place of Si", "height_over_the_boundary_A": 8.5, "neighbours": "9 Ti at 2.58 to 2.88 Å", "replaces_atom": 112, "counts_as_the_interface": false, "energy_eV": {"r2SCAN": 1.51, "HSE06": 1.57}}, {"relaxed_in": "r2SCAN", "place": "the interior of Ti₅Si₃", "sort": "as an interstitial", "height_over_the_boundary_A": 9.8, "neighbours": "6 Ti at 2.39 Å", "counts_as_the_interface": false, "energy_eV": {"r2SCAN": -1.38}}], "change_in_an_electrons_potential_energy": {"about": "In r²SCAN, with the dopant on that lowest site: the median over the other atoms in slices of 4 Å, against the deep atoms of Si.", "height_over_the_boundary_A": [-29, -26, -22, -18, -14, -10, -6, -2, 2, 6, 10, 14, 16], "eV": [0.0, 0.0, 0.0, 0.0, 0.0, 0.0, 0.0, -0.01, -0.01, 0.04, 0.04, 0.04, 0.04]}, "why_null": ["For r²SCAN's segregation energy from Si, HSE06's segregation energy from Si, r²SCAN's partition energy, HSE06's partition energy and a shift in sites: a site's form may exist only in a dense sheet, and no wider cell bore it out."], "structures": {"about": "Cartesian positions in Å, both relaxed in r²SCAN. The doped one has the lowest site at the interface, and began from PET-MAD's relaxed structure. Atoms count from 1.", "cell": [[7.6993, 0.0, 0.0], [-3.8496, 6.6678, 0.0], [0.0, 0.0, 60.2608]], "boundary_z": 37.68, "held_atoms": [1, 2, 8, 9, 15, 16, 22, 23, 29, 30, 31, 32, 131, 132, 133, 134, 135, 136, 137, 138], "clean": ["Si -1.913 3.333 7.995", "Si 0.012 4.444 8.754", "Si 0.012 4.442 11.109", "Si 1.936 5.553 11.896", "Si 1.936 5.551 14.253", "Si -3.838 6.663 15.038", "Si -3.838 6.661 17.394", "Si -3.838 6.667 7.996", "Si 1.937 1.110 8.755", "Si 1.937 1.108 11.110", "Si 3.861 2.219 11.897", "Si 3.862 2.217 14.255", "Si -1.913 3.329 15.040", "Si -1.913 3.328 17.397", "Si 1.937 3.333 7.995", "Si 3.862 4.444 8.755", "Si 3.862 4.442 11.110", "Si -1.913 5.553 11.896", "Si -1.913 5.551 14.253", "Si 0.011 6.662 15.040", "Si 0.011 6.661 17.398", "Si 0.012 6.667 7.995", "Si 5.786 1.110 8.755", "Si 5.787 1.108 11.110", "Si 0.012 2.219 11.896", "Si 0.012 2.218 14.253", "Si 1.936 3.329 15.040", "Si 1.936 3.328 17.397", "H -1.914 3.333 6.500", "H -3.838 6.666 6.501", "H 1.938 3.333 6.500", "H 3.862 0.000 6.500", "Si 1.935 1.105 18.182", "Si 1.934 1.103 20.539", "Si 3.861 2.214 21.319", "Si 3.861 2.211 23.674", "Si -1.919 3.324 24.467", "Si -1.922 3.321 26.823", "Si 0.011 4.428 27.583", "Si 0.011 4.418 29.929", "Si 1.910 5.543 30.739", "Si 0.011 4.438 18.187", "Si 0.011 4.437 20.546", "Si 1.938 5.550 21.328", "Si 1.939 5.548 23.686", "Si -3.839 6.658 24.489", "Si -3.838 6.657 26.855", "Si 1.947 1.107 27.620", "Si 1.957 1.110 29.981", "Si 3.867 2.212 30.849", "Si 5.787 1.104 18.181", "Si 5.787 1.103 20.538", "Si 0.010 2.213 21.331", "Si 0.010 2.210 23.690", "Si 1.939 3.323 24.463", "Si 1.942 3.321 26.817", "Si 3.857 4.427 27.634", "Si 3.855 4.422 30.001", "Si -1.897 5.542 30.714", "Si 3.861 4.439 18.181", "Si 3.861 4.437 20.538", "Si -1.916 5.549 21.328", "Si -1.918 5.548 23.686", "Si 0.010 6.658 24.463", "Si 0.010 6.656 26.818", "Si 5.773 1.104 27.618", "Si 5.765 1.103 29.977", "Si 0.007 2.201 30.727", "Si 1.878 5.535 33.091", "Si 3.869 6.615 33.716", "Si 3.847 6.447 36.024", "Si 1.733 1.111 37.039", "Si 3.878 2.238 33.247", "Si -1.846 3.363 33.961", "Si -1.551 3.440 36.352", "Si -0.151 6.390 36.385", "Si -1.858 5.531 33.056", "Si 3.844 -0.011 33.999", "Si 5.790 1.057 36.648", "Si 0.009 2.220 33.074", "Si 1.893 3.337 33.921", "Si 1.706 3.359 36.288", "Si 3.929 4.154 36.874", "Ti 1.299 1.754 39.672", "Ti 5.017 3.960 39.640", "Ti 0.149 4.449 38.188", "Ti 6.133 1.225 41.178", "Ti -0.668 6.205 41.246", "Ti 2.320 4.495 41.277", "Si -1.083 2.188 38.733", "Si -1.732 6.134 38.918", "Si 2.591 3.771 38.798", "Si -0.259 3.547 41.033", "Si -3.319 6.216 41.064", "Si 3.613 2.169 41.117", "Ti 5.141 3.977 42.354", "Ti 1.297 1.763 42.362", "Ti 0.325 4.500 43.645", "Ti 3.242 6.192 43.642", "Ti 4.179 1.201 43.654", "Si -1.043 2.141 43.646", "Si -1.725 6.196 43.679", "Si 2.815 3.572 43.682", "Si 1.278 6.099 39.729", "Ti 3.425 6.341 38.553", "Ti 4.048 1.268 38.544", "Ti 1.293 1.748 44.930", "Ti 5.152 3.966 44.923", "Ti 6.123 1.208 46.183", "Ti -0.643 6.193 46.192", "Ti 2.271 4.511 46.185", "Si -0.207 3.588 46.186", "Si -3.386 6.192 46.185", "Si 3.645 2.132 46.187", "Ti 5.150 3.969 47.450", "Ti 1.301 1.746 49.962", "Ti 1.300 1.747 47.450", "Ti 5.148 3.968 49.965", "Ti 0.331 4.515 48.718", "Ti 3.240 6.194 48.719", "Ti 4.180 1.204 48.721", "Ti 6.120 1.204 51.234", "Ti -0.637 6.191 51.234", "Ti 2.268 4.513 51.234", "Si -1.043 2.136 48.707", "Si -1.713 6.192 48.710", "Si 2.807 3.585 48.707", "Si -0.207 3.579 51.260", "Si -3.384 6.192 51.260", "Si 3.643 2.134 51.262", "Ti 5.151 3.969 52.498", "Ti 1.302 1.746 52.498", "Ti 0.330 4.508 53.761", "Ti 3.246 6.192 53.761", "Ti 4.179 1.207 53.761", "Si -1.043 2.130 53.761", "Si -1.708 6.192 53.761", "Si 2.806 3.586 53.761"], "doped": ["Si -1.913 3.333 8.061", "Si 0.012 4.444 8.820", "Si 0.019 4.443 11.175", "Si 1.944 5.554 11.962", "Si 1.949 5.554 14.318", "Si -3.825 6.666 15.103", "Si -3.819 6.665 17.460", "Si -3.838 6.667 8.061", "Si 1.937 1.110 8.821", "Si 1.944 1.109 11.176", "Si 3.869 2.221 11.963", "Si 3.874 2.220 14.320", "Si -1.899 3.332 15.105", "Si -1.894 3.332 17.463", "Si 1.937 3.333 8.061", "Si 3.862 4.444 8.821", "Si 3.869 4.443 11.176", "Si -1.905 5.555 11.962", "Si -1.900 5.554 14.318", "Si 0.025 6.665 15.106", "Si 0.030 6.665 17.464", "Si 0.012 6.667 8.061", "Si 5.786 1.110 8.821", "Si 5.793 1.109 11.176", "Si 0.019 2.221 11.962", "Si 0.025 2.220 14.318", "Si 1.949 3.332 15.105", "Si 1.954 3.332 17.463", "H -1.914 3.333 6.566", "H -3.838 6.666 6.566", "H 1.938 3.333 6.566", "H 3.862 0.000 6.566", "Si 1.955 1.109 18.247", "Si 1.960 1.108 20.604", "Si 3.886 2.219 21.384", "Si 3.892 2.218 23.738", "Si -1.887 3.331 24.530", "Si -1.885 3.329 26.886", "Si 0.049 4.435 27.646", "Si 0.053 4.426 29.992", "Si 1.953 5.551 30.796", "Si 0.031 4.443 18.253", "Si 0.036 4.442 20.612", "Si 1.964 5.555 21.393", "Si 1.971 5.556 23.752", "Si -3.806 6.665 24.556", "Si -3.800 6.666 26.922", "Si 1.988 1.115 27.686", "Si 2.005 1.120 30.046", "Si 3.913 2.223 30.922", "Si 5.806 1.109 18.247", "Si 5.812 1.108 20.604", "Si 0.036 2.218 21.396", "Si 0.042 2.217 23.756", "Si 1.972 3.331 24.528", "Si 1.981 3.329 26.882", "Si 3.896 4.435 27.700", "Si 3.900 4.431 30.067", "Si -1.851 5.553 30.780", "Si 3.880 4.443 18.246", "Si 3.886 4.443 20.603", "Si -1.891 5.555 21.393", "Si -1.887 5.555 23.751", "Si 0.042 6.665 24.527", "Si 0.048 6.664 26.882", "Si 5.811 1.112 27.684", "Si 5.808 1.114 30.043", "Si 0.054 2.209 30.788", "Si 1.927 5.540 33.145", "Si 3.914 6.614 33.780", "Si 3.869 6.474 36.088", "Si 1.780 1.110 37.070", "Si 3.936 2.252 33.327", "Si -1.775 3.373 34.026", "Si -1.481 3.479 36.418", "Si -0.108 6.376 36.448", "Si -1.805 5.542 33.122", "Si 3.902 -0.004 34.062", "Si 5.803 1.090 36.694", "Si 0.066 2.219 33.135", "Si 1.943 3.348 33.988", "Si 1.732 3.376 36.353", "Si 3.986 4.160 36.918", "Ti 1.276 1.706 39.710", "Ti 5.046 3.927 39.693", "Ti 0.240 4.491 38.299", "Ti 6.130 1.206 41.198", "Ti -0.644 6.192 41.231", "Ti 2.291 4.507 41.217", "Si -1.037 2.220 38.732", "Si -1.794 6.102 38.916", "Si 2.707 3.556 38.802", "Si -0.271 3.505 41.088", "Si -3.293 6.185 41.103", "Si 3.586 2.180 41.155", "Ti 5.138 3.962 42.374", "Ti 1.284 1.739 42.377", "Ti 0.322 4.498 43.649", "Ti 3.224 6.185 43.645", "Ti 4.178 1.189 43.663", "Si -1.046 2.137 43.660", "Si -1.731 6.184 43.672", "Si 2.803 3.565 43.658", "S 1.304 6.159 39.821", "Ti 3.362 6.286 38.608", "Ti 4.061 1.189 38.623", "Ti 1.295 1.740 44.933", "Ti 5.137 3.960 44.928", "Ti 6.118 1.202 46.188", "Ti -0.650 6.186 46.191", "Ti 2.269 4.502 46.180", "Si -0.211 3.581 46.184", "Si -3.393 6.186 46.185", "Si 3.639 2.125 46.192", "Ti 5.148 3.964 47.452", "Ti 1.298 1.744 49.964", "Ti 1.293 1.742 47.454", "Ti 5.146 3.965 49.966", "Ti 0.327 4.508 48.717", "Ti 3.238 6.189 48.719", "Ti 4.177 1.199 48.720", "Ti 6.119 1.202 51.237", "Ti -0.638 6.189 51.235", "Ti 2.267 4.511 51.234", "Si -1.047 2.130 48.710", "Si -1.714 6.188 48.711", "Si 2.803 3.581 48.705", "Si -0.209 3.578 51.261", "Si -3.385 6.190 51.261", "Si 3.642 2.133 51.263", "Ti 5.151 3.969 52.498", "Ti 1.302 1.746 52.498", "Ti 0.330 4.508 53.761", "Ti 3.246 6.192 53.761", "Ti 4.179 1.207 53.761", "Si -1.043 2.130 53.761", "Si -1.708 6.192 53.761", "Si 2.806 3.586 53.761"]}, "notes_on_the_results": {"warnings": ["At the interface r²SCAN puts S 0.73 eV lower as an interstitial, so the main values aren't those of its lowest site.", "On one or more of the main sites, an atom beside S bonds to one beside its copy in the next cell. A lone dopant may not be able to take that form, so any values at the lower density are the better guide.", "Inside Ti₅Si₃, r²SCAN puts S 2.95 eV lower as an interstitial, so the main value from there isn't counted from its lowest site.", "In r²SCAN S lies lower inside Ti₅Si₃ than on any site that was found at the interface."]}, "run_times": ["r²SCAN relaxation in our DFT code, 28 runs (138 to 139 atoms): 171 to 680 s each on 16 vCPUs (AMD EPYC).", "search of the dopant's sites with the learned potential PET-MAD (138 atoms): 646 s on 16 vCPUs (AMD EPYC).", "r²SCAN single point in our DFT code, 27 runs (2 to 139 atoms): 3 to 530 s each on 16 vCPUs (AMD EPYC, Intel Xeon).", "HSE06 single point in our DFT code, 12 runs (138 to 139 atoms): 237 to 436 s each on 32 vCPUs (AMD EPYC).", "HSE06 single point in our DFT code (2 atoms): 7 s on 16 vCPUs (AMD EPYC).", "r²SCAN relaxation in our DFT code, 4 runs (552 atoms): 791 to 1,844 s each on 60 vCPUs (Intel Xeon).", "r²SCAN single point in our DFT code, 4 runs (552 atoms): 591 to 1,326 s each on 60 vCPUs (Intel Xeon).", "r²SCAN band edges of a bulk crystal in our DFT code, 2 runs (2 atoms): 5 s each on 16 vCPUs (AMD EPYC).", "HSE06 band edges of a bulk crystal in our DFT code (2 atoms): 7 s on 16 vCPUs (AMD EPYC)."]}